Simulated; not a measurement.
{"formula": "C3H4N2OS", "space_group": "P2_1/c", "property": "orbital make-up of the electronic states", "method": {"name": "r²SCAN+rVV10, with Löwdin's projections of the states", "program": "our DFT code", "known_error": "In our tests on 61 crystals, our DFT code and VASP agreed within 0.05 eV on a centre and 1 point on a share nine times in ten, but another choice of orbitals often changes a share by 10 to 60% of itself, and typically moves a centre by 0.1 eV, or by 0.3 for an early metal's d and 0.7 for a metal's p."}, "notes": ["Our DFT code projects the states on free atoms' orbitals, made orthogonal by Löwdin's method, and our own script averages over energy, so counts and shares are approximate.", "A shell's centre is the mean energy of the middle 80% of its filled states, over all its element's atoms, and its marks are the means around their 10% and 90% points. Its count includes its share of the bonds, so a formally empty shell has one too.", "What a shell has below the lowest energy that is counted, as in the 2s bands of N, O and F, is left out, so its count can be short.", "Energies are from the valence-band top, and states are counted down to −12 eV. A shell may have gaps between its marks, so its centre is a mean and needn't be a level. Weight in a distant band can pull a mark far out, and the centre too.", "The shares of the highest filled and the lowest empty state are means over any states that are degenerate with them. Those within 0.3 eV can differ, since a flatter band nearby can outweigh that state.", "The rest of the states lies in shells that aren't named, such as most elements' outer s, or in no orbital, as between the atoms.", "The remaining notes are on the crystal's structure and ground state.", "In a crystal of molecules, the gap in r²SCAN+rVV10 was typically 35 to 45% narrower than by G₀W₀ in our tests."], "caution": "The crystal's structure or ground state is in some doubt; see the notes after the results.", "structure": {"cell": {"a": 3.846, "b": 8.927, "c": 13.296, "beta": 103.2}, "sites": [["C", "4e", 0.0546, 0.1514, 0.2146], ["C", "4e", 0.1394, 0.7875, 0.4531], ["C", "4e", 0.2003, 0.1923, 0.7059], ["H", "4e", 0.0953, 0.6497, 0.2251], ["H", "4e", 0.2216, 0.5662, 0.0727], ["H", "4e", 0.2692, 0.0685, 0.2331], ["H", "4e", 0.4193, 0.7455, 0.1017], ["O", "4e", 0.4162, 0.136, 0.7795], ["N", "4e", 0.0763, 0.1235, 0.6139], ["N", "4e", 0.2823, 0.671, 0.0486], ["S", "4e", 0.2312, 0.6103, 0.4088]], "relaxed_in": "r²SCAN+rVV10", "starting_structure": "a measured one from the Crystallography Open Database"}, "values": {"filled_shells": {"C 2p": {"electrons_per_atom": 2.3, "centre_eV": -5.54, "lower_mark_eV": -8.9, "upper_mark_eV": -2.8}, "H 1s": {"electrons_per_atom": 0.5, "centre_eV": -6.33, "lower_mark_eV": -9.6, "upper_mark_eV": -3.2}, "O 2p": {"electrons_per_atom": 4.6, "centre_eV": -3.09, "lower_mark_eV": -6.7, "upper_mark_eV": -0.6}, "N 2p": {"electrons_per_atom": 3.8, "centre_eV": -4.46, "lower_mark_eV": -9.5, "upper_mark_eV": -0.8}, "S 3p": {"electrons_per_atom": 3.9, "centre_eV": -2.42, "lower_mark_eV": -6.2, "upper_mark_eV": -0.1}}, "shares_within_0.3_eV_of_the_valence_band_top_percent": {"S 3p": 66, "N 2p": 16, "O 2p": 10, "H 1s": 3, "C 2p": 3, "the rest": 1}, "shares_within_0.3_eV_of_the_conduction_band_bottom_percent": {"C 2p": 55, "N 2p": 14, "O 2p": 12, "S 3p": 7, "H 1s": 5, "the rest": 7}, "shares_of_the_highest_filled_state_percent": {"S 3p": 70, "N 2p": 17, "O 2p": 5, "H 1s": 3, "C 2p": 3, "the rest": 1}, "shares_of_the_lowest_empty_state_percent": {"C 2p": 53, "O 2p": 14, "N 2p": 11, "H 1s": 8, "S 3p": 5, "the rest": 9}}, "ground_state": {"method": "r²SCAN+rVV10", "program": "our DFT code", "energy_above_hull_meV_per_atom": 129, "magnetic_order": "none"}, "notes_on_the_results": {"notes": ["The remaining notes are on the crystal's structure and ground state.", "Another structure of this formula, a measured one (COD 1551803) in space group P-1, made of separate C₃H₄ON₂S molecules whose atoms are bonded differently, lies 8 meV per atom below the crystal."]}, "run_times": {"this_property": ["Our DFT code, r²SCAN+rVV10 single point with density of states (44 atoms, 63 k-points, 525-point k-mesh for the density of states): 81 s on 16 vCPUs (Intel Xeon)."]}}